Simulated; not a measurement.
{"formula": "C6H7NO3", "space_group": "P2_1/m", "property": "band gap under pressure", "method": {"name": "r²SCAN+rVV10, from cells of slightly less and more volume with the shape and atoms relaxed, at 0 K", "program": "dft", "known_error": "In our tests of r²SCAN on nine mostly stiff crystals without moments, the gap's dE/d ln V was on average 1.0 eV from the measured one and its dE/dP 7 meV per GPa, though a soft crystal's error per GPa can be many times that."}, "notes": ["Its molecules, chains or layers are only weakly bound to one another, so the modulus, and any slope per GPa, is rough.", "The remaining notes are on the crystal's structure and ground state.", "In a crystal of molecules, the gap in r²SCAN+rVV10 was typically 35 to 45% narrower than by G₀W₀ in our tests."], "structure": {"cell": {"a": 5.76, "b": 6.021, "c": 8.725, "beta": 92.22}, "sites": [["C", "2e", 0.0572, 0.25, 0.254], ["C", "2e", 0.1182, 0.25, 0.0924], ["C", "2e", 0.2747, 0.25, 0.8682], ["C", "2e", 0.3294, 0.25, 0.0281], ["C", "2e", 0.435, 0.25, 0.7392], ["C", "2e", 0.763, 0.25, 0.4314], ["H", "2e", 0.3362, 0.25, 0.6303], ["H", "2e", 0.4989, 0.25, 0.0852], ["H", "2e", 0.5749, 0.25, 0.4248], ["H", "4f", 0.17, 0.6019, 0.5105], ["H", "4f", 0.452, 0.6042, 0.2551], ["O", "2e", 0.2042, 0.25, 0.3578], ["O", "2e", 0.8299, 0.25, 0.273], ["O", "2e", 0.947, 0.25, 0.9832], ["N", "2e", 0.0483, 0.25, 0.8402]], "relaxed_in": "r²SCAN+rVV10", "starting_structure": "a measured one from the Crystallography Open Database"}, "values": {"gap_slope_with_pressure_meV_per_GPa": -161, "gap_slope_with_log_volume_eV": 2.31, "least_direct_gap_slope_with_log_volume_eV": 2.04, "hydrostatic_bulk_modulus_GPa": 14.3}, "ground_state": {"method": "r²SCAN+rVV10", "program": "dft", "energy_above_hull_meV_per_atom": 318, "band_gap_eV": 3.39, "magnetic_order": "none"}, "notes_on_the_results": {"notes": ["With 2% less and more volume (steps of 0.02 in ln V), and the shape and atoms relaxed, the pressure changes by +0.31 and −0.26 GPa, which is a bulk modulus of 14.3 GPa. Each 1% of volume changes a by 0.26%, b by 0.49% and c by 0.24%, and the angles too.", "The r²SCAN+rVV10 gap changes by −46 meV when squeezed and by +47 meV when stretched, so dE/d ln V is 2.31 eV and dE/dP is −161.0 meV per GPa.", "The least direct gap changes by −40 meV when squeezed and by +41 meV when stretched, so its dE/d ln V is 2.04 eV and its dE/dP is −142.3 meV per GPa.", "The remaining notes are on the crystal's structure and ground state.", "Its volume ends 7% smaller than in the measured structure from which it began. The calculation leaves out thermal and zero-point expansion."]}, "run_times": {"this_property": ["r²SCAN+rVV10 relaxation in a fixed cell, 9 runs (34 atoms, 126 k-points): from 8 s (2 steps) to 29 s (7 steps) on 16 vCPUs, summing to 2.4 min.", "r²SCAN+rVV10 single point with band energies, 3 runs (34 atoms, 36 k-points): from 8 s (bands at 83 k-points) to 11 s (bands at 52 k-points) on 16 vCPUs (AMD EPYC), summing to 29 s.", "Together these used 45 vCPU-minutes."]}}